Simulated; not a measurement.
{"formula": "Cs2MgGeTe4", "space_group": "I-42m", "property": "orbital make-up of the electronic states", "method": {"name": "r²SCAN+rVV10, with Löwdin's projections of the states", "program": "our DFT code", "known_error": "In our tests on 61 crystals, our DFT code and VASP agreed within 0.05 eV on a centre and 1 point on a share nine times in ten, but another choice of orbitals often changes a share by 10 to 60% of itself, and typically moves a centre by 0.1 eV, or by 0.3 for an early metal's d and 0.7 for a metal's p."}, "notes": ["Our DFT code projects the states on free atoms' orbitals, made orthogonal by Löwdin's method, and our own script averages over energy, so counts and shares are approximate.", "A shell's centre is the mean energy of the middle 80% of its filled states, over all its element's atoms, and its marks are the means around their 10% and 90% points. Its count includes its share of the bonds, so a formally empty shell has one too.", "Energies are from the valence-band top, and states are counted down to −17 eV. A shell may have gaps between its marks, so its centre is a mean and needn't be a level. Weight in a distant band can pull a mark far out, and the centre too.", "The shares of the highest filled and the lowest empty state are means over any states that are degenerate with them. Those within 0.3 eV can differ, since a flatter band nearby can outweigh that state.", "The rest of the states lies in shells that aren't named, such as most elements' outer s, or in no orbital, as between the atoms. Most metals' empty p shells aren't projected on, so their neighbours' counts and shares take in part of that weight.", "The empty d shell of Cs isn't projected on, so the other atoms' shares take in part of that weight.", "These states are calculated without spin–orbit coupling, which would split Cs 5p and Te 5p.", "The remaining notes are on the crystal's structure and ground state.", "Without spin–orbit coupling, a narrow gap in r²SCAN+rVV10 of a compound of Sb, Te, Hg or Tl can be too wide as well as too narrow.", "With spin–orbit coupling a gap in r²SCAN+rVV10 is usually too narrow, so it needn't be nearer the real one than the gap without."], "structure": {"cell": {"a": 9.08, "c": 7.295}, "sites": [["Cs", "4c", 0, 0.5, 0], ["Mg", "2a", 0, 0, 0], ["Ge", "2b", 0, 0, 0.5], ["Te", "8i", 0.1576, 0.1576, 0.2725]], "relaxed_in": "r²SCAN+rVV10", "starting_structure": "a calculated one from the Alexandria database"}, "values": {"filled_shells": {"Cs 5p": {"electrons_per_atom": 6.0, "centre_eV": -8.26, "lower_mark_eV": -9.0, "upper_mark_eV": -7.7}, "Ge 4s": {"electrons_per_atom": 1.4, "centre_eV": -8.7, "lower_mark_eV": -11.6, "upper_mark_eV": -6.7}, "Ge 4p": {"electrons_per_atom": 2.4, "centre_eV": null, "lower_mark_eV": null, "upper_mark_eV": -2.1}, "Te 5s": {"electrons_per_atom": 1.8, "centre_eV": -10.04, "lower_mark_eV": -11.4, "upper_mark_eV": -6.5}, "Te 5p": {"electrons_per_atom": 4.8, "centre_eV": -1.36, "lower_mark_eV": -3.5, "upper_mark_eV": -0.4}}, "shares_within_0.3_eV_of_the_valence_band_top_percent": {"Te 5p": 96, "Ge 4p": 1, "the rest": 3}, "shares_within_0.3_eV_of_the_conduction_band_bottom_percent": {"Te 5p": 60, "Ge 4s": 27, "the rest": 12}, "shares_of_the_highest_filled_state_percent": {"Te 5p": 97, "the rest": 3}, "shares_of_the_lowest_empty_state_percent": {"Te 5p": 58, "Ge 4s": 28, "the rest": 14}}, "ground_state": {"method": "r²SCAN+rVV10", "program": "our DFT code", "energy_above_hull_meV_per_atom": 4, "magnetic_order": "none"}, "notes_on_the_results": {"notes": ["Part of Ge 4p lies far down, among the s bands, which pull its lower mark down to −10.3 eV, and can pull its centre too, which comes out at −4.11 eV, so neither is given as a value.", "The highest energy at which Cs 5p holds most of the states is −7.44 eV, and the next band begins 0.50 eV above that."]}, "run_times": {"this_property": ["Our DFT code, r²SCAN+rVV10 single point with density of states (8 atoms, 5×5×5 k-mesh, 10×10×10 k-mesh for the density of states): 39 s on 16 vCPUs (Intel Xeon)."]}}